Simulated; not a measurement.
{"formula": "FeAuSb4", "space_group": "P2_1/c", "property": "altermagnetism and spin splitting", "method": {"name": "r²SCAN", "program": "dft", "known_error": "Its classing of a given order agreed with a second analysis for all 137 antiferromagnets in our tests, so it is as sure as the calculated order and structure."}, "notes": ["These values belong to the calculated collinear order, which may well not be the real one, and another order would have others.", "The values leave out spin–orbit coupling.", "The remaining notes are on the crystal's structure and ground state.", "r²SCAN puts the magnetic metals Cr, Fe and Co too low in energy beside many of their compounds, so one that has been made can seem unstable, most of all where that element is among its competing phases.", "r²SCAN can give a metal moments that are too large, or that the real one lacks, and can choose the wrong order."], "caution": "The crystal's structure or ground state is in some doubt; see the notes after the results.", "values": {"is_altermagnet": false, "largest_spin_moment_within_a_sphere_μB": 2.05, "best_other_order_less_best_altermagnet_meV_per_magnetic_atom": -15}, "structure": {"cell": {"a": 6.525, "b": 6.528, "c": 6.516, "beta": 89.35}, "sites": [["Fe", "2a", 0, 0, 0], ["Au", "2d", 0.5, 0, 0.5], ["Sb", "4e", 0.1077, 0.1364, 0.6346], ["Sb", "4e", 0.3581, 0.6169, 0.6186]], "relaxed_in": "r²SCAN", "starting_structure": "a calculated one from the Alexandria database"}, "ground_state": {"method": "r²SCAN", "program": "dft", "energy_above_hull_meV_per_atom": 54, "magnetic_order": "antiferromagnetic"}, "notes_on_the_results": {"notes": ["In the calculated order, spins are opposed in all of the Fe–Fe pairs at 4.61 Å and in 1/3 at 6.52 Å. The real crystal's pattern can be another.", "It isn't an altermagnet, since a translation takes one spin's atoms to the other's, which makes the two spins' bands the same at every k-point. Of the orders that were searched, the best altermagnet lies 15 meV per Fe higher. That compares the best order of each sort on the structure and k-points of the search's rougher runs, and so leaves out what each gains by relaxing.", "The remaining notes are on the crystal's structure and ground state.", "Another structure of this formula, one built by analogy with a form of FePdSb₄, in space group P2/m, lies 18 meV per atom below the crystal."]}}